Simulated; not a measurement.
{"formula": "Y2Ti2O7", "space_group": "Fd-3m", "property": "relaxed structure and ground state", "method": {"name": "LDA", "program": "dft", "in_general": "The crystal is relaxed with density functional theory in a plane-wave PAW code, using LDA, the local density approximation, with spin. DFT starts from a learned potential's guess (PET-MAD or PET-OMat) where that lies near the starting structure, and from the starting structure too where the guess goes far. A few collinear magnetic orders are tried wherever a moment survives, and the relaxation keeps the starting symmetry unless such an order lowers it. All this is at 0 K, for perfectly ordered crystals, without zero-point energy, spin–orbit coupling, a Hubbard U or long-range dispersion forces.", "caveats": ["Its PAW files were made for PBE, and in tests two programs' LDA formation energies typically differed by 0.01 eV per atom, and by 0.02 in oxides."]}, "structure": {"origin_choice": 2, "cell": {"a": 9.959}, "sites": [["Y", "16c", 0, 0, 0], ["Ti", "16d", 0.5, 0.5, 0.5], ["O", "8a", 0.125, 0.125, 0.125], ["O", "48f", 0.4193, 0.125, 0.125]], "relaxed_in": "LDA", "starting_structure": "a measured one from the Crystallography Open Database", "before_relaxation": {"space_group": "Fd-3m", "origin_choice": 2, "cell": {"a": 10.099}, "sites": [["Y", "16c", 0, 0, 0], ["Ti", "16d", 0.5, 0.5, 0.5], ["O", "8a", 0.125, 0.125, 0.125], ["O", "48f", 0.4247, 0.125, 0.125]]}}, "values": {"volume_Å3_per_atom": 11.22, "density_g_per_cm3": 5.19, "formation_energy_eV_per_atom": -3.716, "band_gap_eV": 2.87, "least_direct_gap_eV": 2.87, "magnetic_order": "none"}, "measured": ["Measured at 293 K: a = 10.099 Å (Chtoun et al., European Journal of Solid State and Inorganic Chemistry 34, 553, 1997; COD 4030878). The relaxed volume is 4.1% smaller. In the measured cell, the relaxed fractional coordinates put every atom within 0.06 Å of its measured place."], "notes_on_the_results": {"notes": ["Relaxed Y₂Ti₂O₇: space group Fd-3m, 22 atoms in the primitive cell, 11.22 Å³ per atom, 5.19 g/cm³", "Neighbours: Y has 8 O (2 at 2.16 and 6 at 2.44 Å, the nearest two 180° apart). Ti has 6 O at 1.94 Å [TiO₆ octahedron, angles 83 to 97°]. O1 has 4 Y at 2.16 Å. O2 has 2 Ti at 1.94 Å (131° apart) and 2 Y at 2.44 Å. The shortest Y–Y distance is 3.52 Å, Y–Ti 3.52 Å and Ti–Ti 3.52 Å.", "Formation energy: −3.716 eV per atom, from hcp Y (space group P6_3/mmc), ω-Ti (space group P6/mmm; LDA puts this form 24 meV per atom lower than hcp Ti) and O₂ molecules.", "Magnetism: no moments survive from a start with parallel spins.", "Band gap (LDA): 2.87 eV, direct, at Γ."]}, "run_times": {"this_calculation": ["LDA single point, 2 runs (22 atoms): 6 s (6×6×6 k-mesh) and 10 s (4×4×4 k-mesh, spin-polarised) on 4 vCPUs (AMD EPYC).", "LDA relaxation (22 atoms, 4×4×4 k-mesh, 5 steps): 21 s on 4 vCPUs (AMD EPYC).", "LDA single point with band energies, 2 runs (22 atoms, 4×4×4 k-mesh): 9 s (bands at 5 k-points) and 13 s (bands at 20 k-points) on 4 vCPUs (Intel Xeon).", "Together these used 3.9 vCPU-minutes."]}}